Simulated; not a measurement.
{"film": "amorphous In–Ga–Zn oxide (In:Ga:Zn = 5:1:3)", "defect": "one added Cl", "series": "Added Cl atoms in amorphous In–Ga–Zn oxide (In:Ga:Zn = 5:1:3), from site to site", "method": "Plane-wave PAW DFT in our DFT code, at the one k-point (¼, ¼, ¼) and at the film's own fixed lattice. r²SCAN found the structures, with the middle of a smooth cutoff at 330 eV in the searches and then at 540 eV. HSE06, DD-PBE0 and HISS are single points at those structures, at 510 eV. DD-PBE0 has 1/ε∞ = 0.255 of exact exchange, by the film's calculated ε∞, and HISS is a double range-separated hybrid. An even number of electrons was relaxed without spin, and then tested for a lower magnetic state in r²SCAN, but not in the hybrids. \"HSE06, relaxed\" is no single point, but has each structure converged again in HSE06. At each charge DFT relaxed starting structures about the site. Where a first round of those gave a form of the wanted sort, with an even number of electrons, a learned potential proposed more. The lowest form of that sort was taken, which needn't be the lowest in the cell. Where hops were searched, it then settled, step by step, into any lower minimum that it reaches with its charge kept, either over less than 0.2 eV or, if that minimum is no hop away, by a way no higher than its lowest hop. The film wasn't annealed about it. Only the ion Cl⁻ was searched, between the film's atoms or in the place of an O that it pushes out. The first starts lay within about 3.5 Å of the chosen O, and were followed wherever they relaxed to. A formation energy has the Fermi level at the same method's conduction edge, counts Cl from ½Cl₂ at rest, and has Kumagai and Oba's correction for a charge's images. The edges are from a 2×2×2 mesh through Γ. Electrons that spread over more than a quarter of the atoms are the band's, and give no value. Atoms' charges and spins, lengths and harmonic wavenumbers are r²SCAN's, the last with all but the defect's own atoms held. A free energy adds the ideal gases, those atoms' modes and an O₂'s spin states, less the chosen O's three modes for each O of the film that those atoms include or replace, and no other change in the film's vibrations or edges. To see whether the glass itself had relaxed, each of r²SCAN's forms was undone and relaxed, which can miss a gain. A form one hop away wasn't, and may include one. It's the end of a hop that was recorded, and others may end lower. In, Ga and Zn count as bonded to O, F or N within 2.65, 2.35 and 2.5 Å, and to Cl within 0.35 more. Two anions are bonded within 2.1 Å, or 2.3 with Cl. A metal's count of O leaves out an added O₂. Its bond to O is broken or made if it passes that length by 0.15 Å on both sides. Coordinates are in Å from the middle of the defect's anions, or from the O that has most of a lone hole, as are a form's distances to the chosen site and to other forms. The film's change leaves out any atom that is added or taken out, with its bonds.", "film's_making": "The film is modelled by 6 cubic, periodic and stoichiometric cells of 168 atoms, with no surface and no hydrogen of their own. A learned potential cooled each from a melt, at 10 K/ps from 1,900 to 700 K, at no pressure. 2 more of this film's cells were dropped for beginning to crystallise. r²SCAN relaxed the cells to zero pressure, though a cube keeps a shear stress of about 1 GPa, and aged them: it put a vacancy (neutral, and +2) or a proton at each O, or a hydride beside each metal atom, relaxed, undid that and relaxed again, and kept any form that was over 0.04 eV lower with no O–O or metal–metal bond. A wider search can still find lower ones. A sputtered or ALD film isn't made so, and its structure may differ.", "known_errors": "At 30 sites of ten such defects in three compositions, r²SCAN's search was repeated with up to twice the starts and other random shakes. Of their 55 forms, 51 kept their energy within 0.05 eV. The other four differed by 0.3 to 0.5 eV (20 to 35% of r²SCAN's mean gap), two each way, so a search can miss a lower form. In cells four times as large, relaxed again in r²SCAN at the lower cutoff and with no new search, 55 formation energies moved by 0.13 eV, and 39 levels by 0.12 (root mean squares; both about 9% of that gap). Those of charged added O, of two holes and of two trapped electrons moved by up to 0.5. At the same structures, 16 r²SCAN levels differed in VASP by 0.04 eV, and 47 formation energies by 0.08 (root mean squares; 3 and 6% of that gap).", "lab_check": "No energy or level of this defect in an amorphous film was compared with a measurement, so those and their trends with composition are unchecked. In crystals, the enthalpies of making ZnCl₂, GaCl₃ and InCl₃ from their metals' oxides and Cl₂, with O₂ given off, were compared with measured ones, at 298 K and with r²SCAN's harmonic modes. HSE06's were 0.06 eV off for each Cl (a root mean square; 25% of these small enthalpies), within our bar of 0.2 eV, r²SCAN's 28%, DD-PBE0's 24% and HISS's 9%. HSE06's changes between metals were off by 12% of the measured changes, within our bar of 50%. None has dispersion, which would lower these open crystals, so errors may cancel there. HSE06's gap of amorphous InGaZnO₄ is 21% under measured ones, and DD-PBE0's and HISS's are 8 to 9% over.", "cell": {"atoms": "In40 Ga8 Zn24 O96", "side_Å": 12.96, "film's_density_g/cm³": 6.31}, "site": "cell 3, site 164, an O that was chosen at random, apart from its cell's others", "cell's_gap_eV": {"r²SCAN": 0.97, "HSE06": 2.04, "DD-PBE0": 2.78, "HISS": 2.94, "HSE06, relaxed": 2.08}, "calculated_static_permittivity_in_the_correction": 14.3, "charges": [{"charge": "−1", "starting_structures": "45", "it_is": "a chloride ion", "its_anions": [{"atom": "Cl", "its_metals_(and_how_many_O_each_has)": "Zn at 2.25 Å (3 O), In at 2.64 Å (5 O), Zn at 2.66 Å (4 O)", "Bader_charge_e": -0.68}], "from_the_chosen_site_Å": 5.11, "film's_change": {"furthest_move": "O by 1.44 Å", "move_over_0.5_Å": "1 O", "bonds_broken": "1 Zn–O", "bonds_made": "2 Zn–O"}, "atoms_within_3.5_Å_xyz": "Cl 0.00 0.00 0.00; Zn -1.98 -0.89 0.63; In 2.06 -0.93 1.37; Zn -0.86 2.31 -0.99; O -1.92 0.90 -1.81; O 2.07 1.19 1.57; O 2.80 -0.45 -0.92; In 2.48 1.61 -0.58; Ga -0.87 -0.08 -2.92; O 1.55 -2.66 0.36; O 0.79 3.01 -0.17; O -1.90 -0.33 2.54; O -1.59 -2.75 0.40; O -0.41 -1.82 -2.62; In 1.64 -2.21 -1.78; O 0.79 0.68 -3.19; O -2.32 2.57 0.33", "its_own_atoms'_wavenumbers_cm⁻¹": [299, 229, 142], "formation_energy_eV": {"r²SCAN": 0.1, "HSE06": 0.23, "DD-PBE0": -0.12, "HISS": -0.38, "HSE06, relaxed": 0.2}, "of_which_the_images'_correction_in_r²SCAN_eV": 0.07, "to_add_for_a_free_energy_eV": {"against": "1 bar of Cl₂", "100 °C": 0.35}}], "note_on_the_runs": "A run of rough relaxations has up to four, with the time of all and the steps of the longest.", "run_times": ["rough r²SCAN relaxations of a search, in our DFT code, 13 runs (168 to 169 atoms): 59 to 690 s each on 4 vCPUs (AMD EPYC, Intel Xeon).", "relaxations with a learned potential, and not DFT (169 atoms): 7 s on one shared H100.", "r²SCAN relaxation and single point, in our DFT code, 2 runs (168 to 169 atoms): 208 to 267 s each on 8 vCPUs (AMD EPYC).", "single points in HSE06, DD-PBE0, HISS, with the search for lower states, in our DFT code (169 atoms): 45 s on one H100.", "HSE06 relaxation and single point, in our DFT code (169 atoms): 23 s on one H100.", "r²SCAN force constants by finite differences, in our DFT code, 2 runs (168 to 169 atoms): 208 to 230 s each on 8 vCPUs (AMD EPYC).", "the molecule Cl₂ in each method, with its modes, in our DFT code (2 atoms): 215 s on 8 vCPUs (AMD EPYC 9755).", "rough r²SCAN relaxations of a search, in our DFT code (168 atoms): 79 s on 8 vCPUs (AMD EPYC).", "single points in HSE06, DD-PBE0, HISS, with the search for lower states, in our DFT code (168 atoms): 52 s on one H200.", "HSE06 relaxation and single point, in our DFT code (168 atoms): 21 s on one H200.", "single points in r²SCAN, HSE06, DD-PBE0, HISS, with the search for lower states, in our DFT code (168 atoms): 120 s on one H200.", "single points in HSE06, with the search for lower states, in our DFT code (168 atoms): 35 s on one H200."]}